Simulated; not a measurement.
{"property": "XPS core-level shifts at a defect", "host": "zinc-blende GaAs", "formula": "GaAs", "space_group": "F-43m", "defect": "S on a site of As next to an interstitial H", "symbol": "S_As–H_i(0)", "charge": 0, "series": ["Core-level shifts of S in zinc-blende GaAs", "Core-level shifts of the host's atoms around a guest on a site of As next to an interstitial H in zinc-blende GaAs"], "method": "Every value is calculated by DFT, and not measured, in the plane-wave PAW program VASP 6.6.1. The cell has 216 sites, on a lattice from r²SCAN in our DFT code, with one mean-value k-point, a cutoff of 410 eV, a finer grid for the density than usual and the PAW files As_GW, Ga_GW, H and S_GW. The Ga that gets a hole has Ga_d_GW instead, whose d shell is in the valence, both with the hole and without, but not in the relaxation or the table of atoms. The start is the lowest state of this charge in an earlier search of many sites, shapes and spins, in r²SCAN and HSE06. Its relaxation is in the meta-GGA r²SCAN, as a closed shell. That state's bonds, charges and core levels are used to choose at most three atoms, within 5.5 Å of the defect. On that structure, r²SCAN, the screened hybrid HSE06 and the GGA PBEsol give each one's binding energy as the difference of two total energies (ΔSCF), without and with a whole core hole. Its electron leaves the cell, the valence electrons relax, and the atoms and the other core electrons are held. The hole has no spin, and there is no spin–orbit coupling. Such an energy holds a constant of the PAW file, so only its shift is given, from a reference in the same supercell. Our own code aligns each cell with the perfect one by its far atoms' core levels, and takes out the potential of a charged defect's images, as Kumagai and Oba's point charges (Phys. Rev. B 89, 195205) in the crystal's calculated static permittivity. Bader charges are from critic2, with the smooth valence density summed in the whole density's basins, so they can differ from all-electron ones. The warm-ups start from neutral atoms' density, which in a charged cell draws a harmless warning from VASP's mixer (BRMIX).", "definitions": "A positive shift is to a higher binding energy. It's that between two peaks of one sample, with one Fermi level, in the limit of few defects. A defect that moves the Fermi level also moves all the peaks together, which isn't counted. A charged defect's own potential is counted, with no screening by free carriers or by a nearby defect of the other sign. The initial-state part is from the Kohn–Sham core level in the ground state, and the screening part is the rest, which is negative where the electrons screen the hole better than at the reference. The final state is the one that an SCF with a closed shell reached, and there are no satellites, widths or intensities. Few atoms lie beside a dilute defect, so a shift doesn't show that its peak could be seen. A small v is a vacancy.", "lab_check": "This method missed its lab check, whose mark was a mean miss of 25%. On 36 shifts of a host's atom with one or two known bonds changed, r²SCAN's mean miss was 0.63 eV, or 56% of the measured shifts' mean size (59% in HSE06 and 52% in PBEsol). Of the 34 that were measured at 0.3 eV or more, it gave 33 the right sign and 1 almost no shift, but it gave the smaller shift of Si–H in silicon the wrong sign. All are lines of O, C, Si, Ge or As, so no metal's line was checked, and none was measured at a lone defect in a bulk crystal. They are of the same bond at a surface, at an interface or in a film, where its strain, screening and charge differ. Our shift was too large in 13 of the 14 where our defect was charged (mostly O–H), and too small in 15 of the 22 where it was neutral. On 6 shifts between two forms of a guest, mostly in heavily doped or implanted samples, r²SCAN's mean miss was 2.55 eV (89%), with every sign right. Most of that miss is from two shifts in SiO₂ between forms of opposite charge, which it made about 2.5 times too large.", "known_error": "In our tests in r²SCAN, a cell about twice as large moved 35 shifts at 16 charged defects by a mean 0.02 eV (1.5% of their mean size) and at most 0.08, and 12 shifts at 6 neutral ones by a mean 0.04 eV (6%) and at most 0.15, at a deep defect in silicon. A cutoff of 600 eV with harder PAW files for the light elements moved 20 shifts by a mean 0.01 eV (0.7%). Like atoms' core levels in the perfect cells differ by up to 0.04 eV, and mostly by under 0.01, so a shift of under 0.1 eV means little. Searching 61 defects again, with three times the random moves, found a lower state at 7 of their 183 stable charges (4%).", "notes": ["H has no core level.", "With one k-point, atoms that should be alike beside a deep defect in silicon can differ in their places and shifts, and the most shifted of them is the one given. This host's narrow gap probably gives it the same error.", "In our tests on a few gas molecules, the frozen core of this PAW file for S made S 2p shifts about 6% larger than all-electron ΔSCF's in PySCF.", "This PAW file for As freezes the shallow 3d shell that holds the hole, which can put its shifts off, above all beside O or F. "], "lines": [{"line": "S 2p", "atom": "S2", "which": "the defect's own S", "neighbours_in_r²SCAN": "3 Ga at 2.39 Å", "Bader_charge_in_r²SCAN_e": -0.85, "against": "the line of S_As(+1) in the same crystal", "shift_eV": {"r²SCAN": -0.72, "HSE06": -0.73, "PBEsol": -0.68}, "agreement_between_methods": "The three methods agree on the sign. They span 0.05 eV, or 7% of their mean size.", "parts_in_r²SCAN_eV": {"initial_state": -0.85, "screening": 0.13}, "alignment_and_images_included_in_r²SCAN_eV": -0.17, "reference_sites_in_r²SCAN": [{"neighbours": "4 Ga at 2.48 to 2.49 Å", "Bader_charge_e": -0.87}]}, {"line": "Ga 2p", "atom": "Ga3", "which": "the Ga whose bonds the defect changes most, or one of several such, which is on or near a site of its own, 1.6 Å from the nearest part of the defect", "neighbours_in_r²SCAN": "1 H at 1.61 Å and 3 As at 2.42 Å", "Bader_charge_in_r²SCAN_e": 0.73, "against": "the line of Ga in the perfect crystal", "shift_eV": {"r²SCAN": -0.45, "HSE06": -0.46, "PBEsol": -0.42}, "agreement_between_methods": "The three methods agree on the sign. They span 0.04 eV, or 9% of their mean size.", "parts_in_r²SCAN_eV": {"initial_state": -0.43, "screening": -0.02}, "alignment_and_images_included_in_r²SCAN_eV": 0.0, "reference_sites_in_r²SCAN": [{"neighbours": "4 As at 2.45 Å", "Bader_charge_e": 0.67}]}, {"line": "As 3d", "atom": "As15", "which": "of the As at and around the defect, the one with the largest initial-state shift, which is on or near a site of its own, 2.9 Å from the nearest part of the defect", "neighbours_in_r²SCAN": "4 Ga at 2.42 to 2.46 Å", "Bader_charge_in_r²SCAN_e": -0.67, "against": "the line of As in the perfect crystal", "shift_eV": {"r²SCAN": -0.13, "HSE06": -0.14, "PBEsol": -0.13}, "agreement_between_methods": "The three methods agree on the sign. They span 0.01 eV, or 8% of their mean size.", "parts_in_r²SCAN_eV": {"initial_state": -0.15, "screening": 0.02}, "alignment_and_images_included_in_r²SCAN_eV": 0.0, "reference_sites_in_r²SCAN": [{"neighbours": "4 Ga at 2.45 Å", "Bader_charge_e": -0.67}]}], "structure_in_r²SCAN": {"shape": "One H lies between the sites, with 1 Ga at 1.61 Å. One S lies on a 4-fold site of As, with 3 Ga at 2.39 Å. Those two atoms are 5.04 Å apart.", "largest_force_eV_per_Å": 0.02, "triplet_above_the_closed_shell_at_this_structure_and_k_point_eV": 1.55, "references": {"S_As(+1)": "One S lies on a 4-fold site of As, with 4 Ga at 2.48 to 2.49 Å."}, "primitive_cell_Å": ["2.8340 -2.8341 0.0000", "-2.8340 0.0000 -2.8340", "2.8340 2.8341 0.0000"], "supercell_matrix": [[3, 6, 3], [3, 0, 3], [3, 0, -3]], "nearest_image_Å": 17}, "run_times": ["r²SCAN relaxation in VASP, with core levels and a triplet's single point, 2 runs (216 to 217 atoms): 825 to 1,499 s each on 16 vCPUs (AMD EPYC).", "r²SCAN relaxation of the perfect cell in VASP, with core levels (216 atoms): 655 s on 16 vCPUs (AMD EPYC).", "r²SCAN single point in VASP, and its Bader charges in critic2, 3 runs (216 to 217 atoms): 701 to 1,073 s each on 16 vCPUs (AMD EPYC).", "r²SCAN single points without a core hole and with each, in VASP, from a semilocal warm-up, 5 runs (216 to 217 atoms): 730 to 1,707 s each on 16 vCPUs (AMD EPYC, Intel Xeon).", "HSE06 single point without a core hole, in VASP, from a semilocal warm-up, 5 runs (216 to 217 atoms): 1,531 to 2,949 s each on 16 vCPUs (AMD EPYC, Intel Xeon).", "HSE06 single point with a core hole, in VASP, from a semilocal warm-up, 6 runs (216 to 217 atoms): 1,613 to 2,770 s each on 16 vCPUs (AMD EPYC, Intel Xeon).", "PBEsol single points without a core hole and with each, in VASP, from a semilocal warm-up, 5 runs (216 to 217 atoms): 325 to 729 s each on 16 vCPUs (AMD EPYC, Intel Xeon).", "PBEsol single point without a core hole, in VASP, from a semilocal warm-up (216 atoms): 140 s on 16 vCPUs (Intel Xeon)."]}